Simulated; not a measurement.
{"formula": "Ba5B4O10F2", "space_group": "C2/c", "property": "orbital make-up of the electronic states", "method": {"name": "r²SCAN, with Löwdin's projections of the states", "program": "our DFT code", "known_error": "In our tests on 61 crystals, our DFT code and VASP agreed within 0.05 eV on a centre and 1 point on a share nine times in ten, but another choice of orbitals often changes a share by 10 to 60% of itself, and typically moves a centre by 0.1 eV, or by 0.3 for an early metal's d and 0.7 for a metal's p."}, "notes": ["Our DFT code projects the states on free atoms' orbitals, made orthogonal by Löwdin's method, and our own script averages over energy, so counts and shares are approximate.", "A shell's centre is the mean energy of the middle 80% of its filled states, over all its element's atoms, and its marks are the means around their 10% and 90% points. Its count includes its share of the bonds, so a formally empty shell has one too.", "What a shell has below the lowest energy that is counted, as in the 2s bands of N, O and F, is left out, so its count can be short.", "Energies are from the valence-band top, and states are counted down to −12 eV, or −17 for Ba 5p. A shell may have gaps between its marks, so its centre is a mean and needn't be a level. Weight in a distant band can pull a mark far out, and the centre too.", "The shares of the highest filled and the lowest empty state are means over any states that are degenerate with them. Those within 0.3 eV can differ, since a flatter band nearby can outweigh that state.", "The rest of the states lies in shells that aren't named, such as most elements' outer s, or in no orbital, as between the atoms. At the lowest empty state it is so large that the named shells are a poor description. Most metals' empty p shells aren't projected on, so their neighbours' counts and shares take in part of that weight.", "The empty d shell of Ba is projected on for the shares, and not for the counts.", "The d shell of Ba is wide enough to take in part of the neighbours' states, so its weight in the filled states can be too high.", "These states are calculated without spin–orbit coupling, which would split Ba 5p.", "The remaining notes are on the crystal's structure and ground state.", "The gap in r²SCAN is typically 20 to 30% too narrow, by our tests."], "structure": {"cell": {"a": 20.719, "b": 7.129, "c": 8.594, "beta": 95.05}, "sites": [["Ba", "4e", 0, 0.0537, 0.25], ["Ba", "8f", 0.0851, 0.3838, 0.607], ["Ba", "8f", 0.1998, 0.1127, 0.3065], ["B", "8f", 0.0943, 0.1828, 0.994], ["B", "8f", 0.1882, 0.3685, 0.9155], ["O", "8f", 0.0417, 0.2681, 0.9186], ["O", "8f", 0.0958, -0.0008, 0.54], ["O", "8f", 0.1503, 0.2983, 0.0346], ["O", "8f", 0.187, 0.2637, 0.7833], ["O", "8f", 0.2204, 0.469, 0.4414], ["F", "8f", 0.0805, 0.3235, 0.3033]], "relaxed_in": "r²SCAN", "starting_structure": "a measured one from the Crystallography Open Database"}, "values": {"filled_shells": {"Ba 5p": {"electrons_per_atom": 5.9, "centre_eV": -10.55, "lower_mark_eV": -11.0, "upper_mark_eV": -9.2}, "B 2p": {"electrons_per_atom": 1.1, "centre_eV": -4.23, "lower_mark_eV": -7.8, "upper_mark_eV": -2.4}, "O 2p": {"electrons_per_atom": 5.1, "centre_eV": -2.4, "lower_mark_eV": -5.7, "upper_mark_eV": -0.4}, "F 2p": {"electrons_per_atom": 5.8, "centre_eV": -3.16, "lower_mark_eV": -3.8, "upper_mark_eV": -2.7}}, "shares_within_0.3_eV_of_the_valence_band_top_percent": {"O 2p": 94, "Ba 5d": 3, "the rest": 3}, "shares_within_0.3_eV_of_the_conduction_band_bottom_percent": {"Ba 5d": 67, "O 2p": 8, "B 2p": 7, "F 2p": 1, "the rest": 17}, "shares_of_the_highest_filled_state_percent": {"O 2p": 96, "Ba 5d": 2, "the rest": 2}, "shares_of_the_lowest_empty_state_percent": {"Ba 5d": 34, "B 2p": 5, "O 2p": 4, "F 2p": 1, "the rest": 56}}, "ground_state": {"method": "r²SCAN", "program": "our DFT code", "energy_above_hull_meV_per_atom": 0, "magnetic_order": "none"}, "notes_on_the_results": {"notes": ["The highest energy at which Ba 5p holds most of the states is −10.13 eV, and the next band begins 2.65 eV above that."]}, "run_times": {"this_property": ["Our DFT code, r²SCAN single point with density of states, 2 runs (42 atoms, 48 k-points, 567-point k-mesh for the density of states): 2.6 to 2.7 min each on 16 vCPUs (AMD EPYC).", "Of these, the runs added for the analysis of the shells (methods run: r²SCAN) used 42 vCPU-minutes.", "Of these, the runs added for the analysis of the band edges (methods run: r²SCAN) used 44 vCPU-minutes.", "A calculation may also rest on runs that weren't added for it."]}}